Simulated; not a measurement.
{"formula": "K3Cd2Cl2F5", "space_group": "I4/mmm", "property": "effective masses", "method": {"name": "r²SCAN without spin–orbit coupling or phonons, as the bare bands' conductivity masses, averaged over each edge's carriers at 300 K", "program": "The DFT code and BoltzTraP2 26.3.1", "known_error": "We have no test on bands as narrow as its holes', whose masses depend strongly on the functional, and whose real carriers often hop as small polarons, while in our tests the electrons' masses of 12 semiconductors were 8% off HSE06's."}, "notes": ["A carrier's mass is the harmonic mean over directions.", "The distance to the next band is the least at one k-point, among the states within 0.1 eV of the edge.", "Coordinates of k are in the reciprocal axes of the conventional cell.", "The remaining notes are on the crystal's structure and ground state.", "The gap of a halide in r²SCAN is typically 25 to 35% too narrow, by our tests."], "values": {"electron_mass_mₑ": 0.51, "electron_masses_by_direction_mₑ": {"in the ab plane": 0.52, "along c": 0.51}, "electron_density_of_states_mass_mₑ": 0.51, "effective_density_of_conduction_states_at_300_K_per_cm3": 9e+18, "conduction_bottom_at": "Γ", "distance_to_the_next_conduction_band_eV": 1.35, "hole_mass_mₑ": 3.5, "hole_masses_by_direction_mₑ": {"in the ab plane": 2.6, "along c": 11}, "hole_density_of_states_mass_mₑ": 10, "effective_density_of_valence_states_at_300_K_per_cm3": 8.4e+20, "valence_top_at": "zone-boundary point k = (0.5, 0.5, 0)", "distance_to_the_next_valence_band_eV": 0.23}, "structure": {"cell": {"a": 4.439, "c": 24.033}, "sites": [["K", "2a", 0, 0, 0], ["K", "4e", 0, 0, 0.1694], ["Cd", "4e", 0, 0, 0.409], ["Cl", "4e", 0, 0, 0.3029], ["F", "2b", 0, 0, 0.5], ["F", "8g", 0, 0.5, 0.0869]], "relaxed_in": "r²SCAN", "starting_structure": "a calculated one from the Alexandria database"}, "ground_state": {"method": "r²SCAN", "program": "dft", "energy_above_hull_meV_per_atom": 8, "magnetic_order": "none"}, "run_times": {"this_property": ["r²SCAN single point with band energies (12 atoms, 49 k-points, bands at 35 k-points): 18 s on 4 vCPUs (Intel Xeon).", "r²SCAN single point with band energies, 4 runs (12 atoms, 49 k-points): from 13 s (bands at 320 k-points) to 32 s (bands at 250 k-points) on 16 vCPUs (Intel Xeon), summing to 89 s.", "BoltzTraP2, band interpolation and Boltzmann transport (12 atoms, 6 bands, 443 irreducible k-points): 5 s on 4 vCPUs (AMD EPYC).", "Together these used 25 vCPU-minutes."]}}